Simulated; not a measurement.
{"formula": "Sc11Nb3O24", "space_group": "P1", "property": "elastic stiffness", "method": {"name": "r²SCAN, from the stresses under strains of about 1% with the atoms relaxed, at 0 K", "program": "dft", "known_error": "In our tests of r²SCAN on semiconductors and insulators without moments, the bulk modulus was typically 6% from the measured one (167 crystals), and the shear modulus 4%, mostly too high (57)."}, "notes": ["The constants are the independent ones, in Voigt's notation, with x along a and y in the plane of a and b.", "The first three moduli are a polycrystal's, as Hill's means of Reuss's and Voigt's bounds, and they give the sound speeds and the Debye temperature. The hydrostatic bulk modulus is a single crystal's, in the limit of zero pressure. The minimum conductivity is Cahill's estimate of what vibrations alone would carry in the same solid fully disordered, at high temperature, and isn't the crystal's.", "An elastically stable crystal can still have unstable vibrations.", "The remaining notes are on the crystal's structure and ground state.", "In a wide-gap oxide of Ti, V, Nb, Ta, Mo or W, the gap in r²SCAN is typically 0 to 15% below the measured edge of absorption, by our tests."], "structure": {"cell": {"a": 6.071, "b": 6.115, "c": 23.563, "alpha": 92.93, "beta": 92.93, "gamma": 99.26}, "sites": [["Sc", "1a", 0, 0, 0], ["Sc", "1a", 0.0055, 0.8263, 0.1546], ["Sc", "1a", 0.0232, 0.6618, 0.3032], ["Sc", "1a", 0.0427, 0.3941, 0.5692], ["Sc", "1a", 0.0479, 0.1536, 0.8674], ["Sc", "1a", 0.2276, 0.7498, 0.687], ["Sc", "1a", 0.234, 0.5146, 0.9823], ["Sc", "1a", 0.2733, 0.8998, 0.5533], ["Sc", "1a", 0.2733, 0.4138, 0.1175], ["Sc", "1a", 0.3013, 0.6387, 0.8267], ["Sc", "1a", 0.477, 0.0064, 0.9364], ["Sc", "1a", 0.4869, 0.7766, 0.2312], ["Sc", "1a", 0.5118, 0.5088, 0.4986], ["Sc", "1a", 0.5145, 0.1569, 0.8043], ["Sc", "1a", 0.5517, 0.6571, 0.3664], ["Sc", "1a", 0.7315, 0.2608, 0.1857], ["Sc", "1a", 0.7381, 0.0229, 0.4815], ["Sc", "1a", 0.7719, 0.4114, 0.0548], ["Sc", "1a", 0.8048, 0.1451, 0.326], ["Sc", "1a", 0.8108, 0.91, 0.6149], ["Sc", "1a", 0.9805, 0.5099, 0.4354], ["Sc", "1a", 0.9827, 0.2716, 0.7312], ["Nb", "1a", 0.2561, 0.2452, 0.2491], ["Nb", "1a", 0.2724, 0.0849, 0.404], ["Nb", "1a", 0.5113, 0.3189, 0.6517], ["Nb", "1a", 0.5437, 0.8928, 0.0755], ["Nb", "1a", 0.7535, 0.7491, 0.7492], ["Nb", "1a", 0.7675, 0.5817, 0.9041], ["O", "1a", 0.0245, 0.6197, 0.7584], ["O", "1a", 0.0499, 0.5076, 0.8791], ["O", "1a", 0.0536, 0.7042, 0.608], ["O", "1a", 0.0845, 0.3039, 0.0453], ["O", "1a", 0.1282, 0.1694, 0.172], ["O", "1a", 0.1532, 0.1177, 0.3217], ["O", "1a", 0.1628, 0.7614, 0.3865], ["O", "1a", 0.1593, 0.8335, 0.2342], ["O", "1a", 0.1938, 0.6028, 0.5061], ["O", "1a", 0.2252, 0.2024, 0.946], ["O", "1a", 0.2327, 0.407, 0.6796], ["O", "1a", 0.2357, 0.3003, 0.7982], ["O", "1a", 0.2945, 0.865, 0.0103], ["O", "1a", 0.2966, 0.9541, 0.8564], ["O", "1a", 0.3054, 0.7625, 0.1238], ["O", "1a", 0.3386, 0.536, 0.2941], ["O", "1a", 0.3734, 0.4078, 0.4135], ["O", "1a", 0.388, 0.0683, 0.4811], ["O", "1a", 0.4028, 0.0089, 0.6422], ["O", "1a", 0.4027, 0.3687, 0.5769], ["O", "1a", 0.4438, 0.8414, 0.7572], ["O", "1a", 0.4663, 0.6496, 0.9218], ["O", "1a", 0.4731, 0.4564, 0.1962], ["O", "1a", 0.4883, 0.555, 0.0481], ["O", "1a", 0.5304, 0.1952, 0.1043], ["O", "1a", 0.5327, 0.1291, 0.2585], ["O", "1a", 0.5559, 0.0115, 0.3788], ["O", "1a", 0.5919, 0.8156, 0.5481], ["O", "1a", 0.6299, 0.6677, 0.6707], ["O", "1a", 0.6456, 0.3273, 0.7331], ["O", "1a", 0.6525, 0.6142, 0.822], ["O", "1a", 0.6539, 0.2591, 0.8876], ["O", "1a", 0.6823, 0.0989, 0.0081], ["O", "1a", 0.6976, 0.9175, 0.1693], ["O", "1a", 0.7291, 0.71, 0.446], ["O", "1a", 0.7413, 0.8057, 0.296], ["O", "1a", 0.791, 0.3635, 0.505], ["O", "1a", 0.8019, 0.4606, 0.3561], ["O", "1a", 0.8102, 0.2613, 0.632], ["O", "1a", 0.8316, 0.0376, 0.7946], ["O", "1a", 0.852, 0.8461, 0.0719], ["O", "1a", 0.8632, 0.9067, 0.9145], ["O", "1a", 0.8897, 0.568, 0.9808], ["O", "1a", 0.9134, 0.488, 0.1365], ["O", "1a", 0.9455, 0.3479, 0.2563], ["O", "1a", 0.9725, 0.1528, 0.421], ["O", "1a", 0.9734, 0.9499, 0.6994], ["O", "1a", 0.998, 0.0534, 0.5482]], "relaxed_in": "r²SCAN", "starting_structure": "a calculated one from the Materials Project"}, "values": {"bulk_modulus_GPa": 183, "shear_modulus_GPa": 77.5, "young_modulus_GPa": 204, "poisson_ratio": 0.31, "elastically_stable": true, "elastic_constants_GPa": {"C11": 275, "C12": 149, "C13": 146, "C22": 233, "C23": 137, "C33": 284, "C44": 101, "C55": 96.8, "C66": 101, "C14": 14.7, "C15": 4.5, "C16": 16.6, "C24": -12.9, "C25": 21.8, "C26": 10.4, "C34": -3.4, "C35": -23.5, "C36": -20.0, "C45": -8.8, "C46": 2.9, "C56": -3.9}, "density_g_per_cm3": 4.47, "hydrostatic_bulk_modulus_GPa": 182, "bulk_modulus_bounds_GPa": [182, 184], "shear_modulus_bounds_GPa": [71.3, 83.6], "universal_anisotropy_index": 0.87, "bulk_over_shear_modulus": 2.36, "young_moduli_along_x_y_z_GPa": [155, 125, 162], "linear_compressibilities_along_x_y_z_per_TPa": [1.49, 2.5, 1.52], "longitudinal_sound_speed_km_per_s": 8.0, "transverse_sound_speed_km_per_s": 4.17, "mean_sound_speed_km_per_s": 4.66, "debye_temperature_K": 618, "minimum_lattice_thermal_conductivity_W_per_m_K": 1.8}, "ground_state": {"method": "r²SCAN", "program": "dft", "energy_above_hull_meV_per_atom": 12, "magnetic_order": "none"}, "run_times": {"this_property": ["r²SCAN relaxation in a fixed cell for the elastic constants, 13 runs (76 atoms, 24 k-points): from 2.9 min (4 steps) to 5.7 min (7 steps) on 16 vCPUs (Intel Xeon), summing to 53 min."]}}